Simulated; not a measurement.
{"film": "Rh", "face": "Rh(211)", "precursor": "Rh(EtCp)(cod)", "co_reactants": ["H2"], "abbreviations": {"EtCpH": "1-ethylcyclopentadiene, C7H10", "EtCp": "ethylcyclopentadienyl, C7H9", "cod": "1,5-cyclooctadiene, C8H12"}, "about": "A calculated cycle of thermal atomic layer deposition (ALD), in growth on one face of the film itself, so it says nothing of nucleation on another material. Its values are calculated, and use a measurement only where they say so. The precursor and the process may never have been tried, and volatility wasn't calculated. * marks an adsorbed species, (g) a gas and (s) a solid. Formulas show which atoms are joined, and no multiple bonds.", "caveat": "In rev-vdW-DF2's tests of this slab with Cl, CO and an adatom, a finer k-mesh than the energies' moved an energy of adsorption by up to 0.02 eV (1.3%), a wider cell (where the site was the same) by 0.006 eV (0.4%), and more held layers by 0.03 eV (1.7%), where the percentages are of those energies' mean size. The clean slab has no moment in rev-vdW-DF2, but r²SCAN+rVV10 has a magnetic state that is 2 meV an atom lower, which isn't used.", "series": ["Thermal ALD on Rh(211) with H2, in which the metal's precursor changes", "Thermal ALD on Rh(211) from Rh(EtCp)(cod), in which the co-reactant changes", "Thermal ALD from Rh(EtCp)(cod) and H2, in which the film or its face changes"], "conditions": "Rh(EtCp)(cod) at 10 Pa for 2 s, then H2 at 100 Pa for 10 s, each followed by 5 s in vacuum.", "method": {"slab": "The slab was cut from the crystal at rev-vdW-DF2's lattice (a = 3.811 Å), and is 8.4 Å thick, with its lowest 50% of atoms held. It has (111) terraces three atoms wide, between (100) steps.", "dft": "Plane-wave PAW DFT in our DFT code. Each adsorbed fragment and each step was calculated alone on a slab about 11 to 14 Å wide. Learned potentials proposed poses and paths, and rev-vdW-DF2 gave the structures and the adsorbates' harmonic vibrations. r²SCAN+rVV10, optB88-vdW and RPBE are single points on those. optB88-vdW is close kin to rev-vdW-DF2, so their agreement shows little. RPBE has no dispersion, and can leave a molecule unbound on those structures, which acts as a false barrier to its landing, so its kinetics means little for bulky precursors.", "network": "The steps were listed by rule: the loss of each ligand, the scissions of small fragments, chosen transfers of H and of ligands, and the ways to volatile products. A step outside that list may be faster. A metal complex or silane that any of our cycles doses is taken only in the pose in which it lands, even where a step makes it on the face. Some have a form that is lower by 0.2 to about 2 eV, so such a step can be far too slow. A larger ligand breaks down only by the one or two routes that a rough search with the learned potential PET-MAD found easiest, and takes H in one order. That choice matters: for one Ru precursor, adding other cycles' carbon fragments cut the growth 7 to 600 times, and the precursor's own deposition thousands of times.", "rates": "Harmonic transition-state theory, on the adsorbates' own modes less a saddle's lowest, with those under 50 cm⁻¹ raised to that, and ideal gases with their full entropy. There's no tunnelling, and equivalent paths count once. Diffusion and a molecule's landing in its adsorbed state are assumed to have no barrier. An atom joins or leaves a solid, with no barrier, as a bare adatom. On a flat face a lone one usually lies well above the solid, so the last ligand may leave more easily at a real step or island. A metal atom can also do so with one of the face's O, as at a kink, and in a further run with one halogen. Either can give etching, which may or may not be real. Where DFT's layers of a compound film's own elements, or of Al or Zn, gather into islands, atoms also pass straight between those and the solids, which can speed etching as well as growth, though a step's values are a lone adatom's. Other atoms first have to leave theirs.", "simulation": "Our own mean-field rate equations, with 15 sites a nm² and nothing fitted to measurements, ran from the clean face for up to 100 cycles. Residues can go on building up for thousands, so even a growth that isn't marked as still changing may later fall, or stop. By-products never return, one with a metal, Si or B but no C or H leaves no faster than its vapour pressure in that functional allows (where it isn't also a reactant, and the calculated solids and 100 Pa of O2 can make it up; RPBE's is often many powers of ten above the others', and can give false etching), and the face keeps its structure. In a cycle, residues stay on top and block the face, and a solid that their chemical potentials favour is only noted. The precursor was also run by itself, on the steps that all its cycles on this face share, and once more with its metal's carbides, nitrides, oxides and phosphides free to grow and one atomic layer of the film within reach. Any carbon of its own can also become graphite, with no barrier, in a third such run, and in no other. In those three its own O, and its N except on a nitride, are crowded as its other fragments are. No other solid has a surface of its own, so the model can miss the growth of an oxide that ends a real window. The cycles ended sooner only where they repeated exactly, or were very slow to integrate. Any others are marked as still changing if their deposit varied by over 5% plus 0.005 atoms a nm² in the last 30, unless they swing. A swing's mean can depend on the time steps. Bare foreign adatoms that are under 1e-20 a site name no solid, unless the face also holds islands of them, or bare carbon chains.", "crowding": "A fragment's binding weakens as in DFT's layers of it, or of one with the same two or more atoms other than H, and steeply beyond the densest, which a small cell can make too sharp for a large ligand. Any other, and NH3, is raised by the layer's spreading pressure times its van der Waals footprint, and if it's volatile by at most its binding. Any attraction in DFT's layers is left out, unless single atoms gather into islands. A gas with a calculated vapour pressure counts as volatile above 1e-4 Pa, a sharp switch that can itself start or stop the growth. Only this cycle's own layers lend their curves, so another cycle on this face may crowd the same fragment differently. A molecule that may lie on top of the layer takes almost no room, so one that evaporates slowly can pile up past a layer. A metal complex's saddle is raised as its reactants are, and any other by the mean of its two sides. There are no hydrogen bonds between unlike species, so NH3 and H2O are hindered too much. In 5678 of our rev-vdW-DF2 calculations of a fragment or a saddle in a layer of another, made after this rule was chosen, the mean rise was 0.52 eV, and 0.80 eV by this rule, whose mean error was 0.50 eV (77% of the rises' mean size). 40% of those layers were of O, CO, Cl or F, and 75% on pure metals. A full layer can jam, since a step's products need their whole size in it, which can give a false lack of growth. Growth can be very sensitive to those sizes: making one residue 7% smaller cut one cycle's a hundredfold, and giving fragments that differ only in H their own sizes, in place of one, moved some onsets by over 200 K, in several functionals alike. The model also assumes that H crowds only H, that bare metal atoms crowd only each other, that a co-reactant's own O, N, halogen, Si, B, Al or Zn species crowd only each other (but for O beside a halide or oxide precursor), and that all the rest crowd each other. In DFT's layers those groups do crowd each other. The assumption stands in for a real layer's defects and for reactions on top of it, so the groups' amounts can add up to more than a real face holds. One further run has a single group. Where a layer was calculated in two cells, and its lone fragment binds more strongly in the wider one than in the narrower, that gain is left out, as is any smaller repulsion."}, "checks_against_measurements": ["This model missed our pass mark against published processes (70% of each outcome right, and temperatures within 50 K, better than guessing their median and 75% in order). So did an earlier version, whose cases guided its changes. It ran at its own doses, on flat faces, and is fitted to no case, but wasn't built blind to any. Growth counted, self-limited or not, at any temperature that the paper tried, unless one foreign solid stayed favoured. The figures are rev-vdW-DF2's. Its new cases are too few for a pass. Of 6 processes that grew the metal, it grew it in 3, but all of those are just old cases with one more dose. In 6 that grew an oxide or a nitride, it grew no metal, but nothing else either. For 7 precursors, its temperatures of decomposition were a mean 219 K from the published ones (42% of the absolute temperature; +162 K with its sign), or 120 K (23%; +40 K) if their carbon can become graphite, against 85 K for guessing their median. Many of the published ones are only upper bounds, and one is disputed. On the old cases, which are no test of the changes, it grew the metal in 19 of the 24 that did (RPBE in 4, and rev-vdW-DF2 in 2 if every adsorbate crowds every other), and wrongly in 3 of the 11 that didn't. It was off by 78 K (16%; +58 K) in 18 lowest reported temperatures of growth, against 47 K for guessing, and by 267 K (50%; +255 K) in 8 of decomposition, or 126 K (24%; +37 K) with graphite, against 86 K. Temperatures outside 50 to 650 °C count as those ends, and without graphite 9 of the 15 precursors didn't decompose below 650 °C. Most of the processes that grew the metal burn the ligands of Ru, Rh or Ir, and none confirms the model's growth from a chloride, or of a silicide or an aluminide.", "Against the tabulated enthalpies of 26 whole reactions of 12 precursors (halides, carbonyls and RuO₄), for each molecule of precursor, the mean absolute error was 1.57 eV (47% of the mean size) in rev-vdW-DF2, 1.59 (47%) in r²SCAN+rVV10, 1.94 (57%) in optB88-vdW and 1.76 (52%) in RPBE. Every one was too far uphill in every method, so the methods' spread doesn't show this error. VASP repeated three of them in all but RPBE, and was a further 0.05 to 0.36 eV uphill (2% to 13% of the error). In rev-vdW-DF2, 93 differences between them of over 0.3 eV (5.1 on average) were 15% off, and 95% had the right sign. So rev-vdW-DF2 missed our pass mark (0.5 eV and 15%). For 3 that burn two precursors' ligands, the mean absolute error was 5.53 eV (8.9% of the mean size) in rev-vdW-DF2, 4.46 (7.1%) in r²SCAN+rVV10, 5.67 (9.1%) in optB88-vdW and 4.88 (7.8%) in RPBE. So rev-vdW-DF2 missed our pass mark (the same).", "Against 15 barriers of small molecules on Ru, Rh, Ir and NiAl, derived from measurements (three are those of functionals that match molecular beams, one of them RPBE), the mean absolute error was 0.41 eV (46% of the mean size) in rev-vdW-DF2, 0.50 (55%) in r²SCAN+rVV10, 0.35 (39%) in optB88-vdW and 0.16 (18%) in RPBE. On average rev-vdW-DF2 put the 7 from the gas 0.56 eV (77%) too low, the 5 splittings on the surface 0.29 eV (31%) too low and the 3 recombinations 0.28 eV (22%) too high. In rev-vdW-DF2, 29 differences between them of over 0.2 eV (0.87 on average) were 58% off, and 86% had the right sign. So rev-vdW-DF2 missed our pass mark (0.2 eV and 25%, with differences under 50% off and 85% right in sign). RPBE met it. Trends between faces are barely tested. No measured case had a halogen, a precursor or a large ligand, or was on Mo or a silicide.", "Against 9 binding energies of H, O and small molecules on Ru, Rh and Ir, derived from measurements, the mean absolute error was 0.33 eV (29% of the mean size) in rev-vdW-DF2, 0.49 (43%) in r²SCAN+rVV10, 0.33 (29%) in optB88-vdW and 0.29 (25%) in RPBE. In rev-vdW-DF2, all of them were too strong. RPBE's error is mostly that of NH₃ and two alkanes, which it binds too weakly or not at all. In rev-vdW-DF2, 7 differences between them of over 0.2 eV (0.61 on average) were 25% off, and 100% had the right sign. So rev-vdW-DF2 missed our pass mark (0.2 eV and 25%, with differences under 50% off and 85% right in sign). Trends between faces are barely tested. No measured case had a halogen, a precursor or a large ligand, or was on Mo or a compound."], "this_network": {"fragments": 89, "steps": {"with a saddle": 113}, "layers": 8}, "how_steps_are_given": "Each functional's list is the reaction energy and the barrier (electronic, in eV), and log10 of the rate constant per second at 200, 300 and 400 °C. All are for the bare face, and count from reactants that lie apart, so crowding changes them. A rate is the constant times each reactant's coverage, and a landing's is for one site at its dose's pressure. The bonds and the prefactor are rev-vdW-DF2's, and the prefactor goes with the electronic barrier at 300 °C. The lists of fastest steps rank only scissions, chosen transfers and desorption, and not additions or most other reverse steps, which may be faster.", "cycle": {"simulation": "rev-vdW-DF2's at 350 °C", "outcome": "self-limited growth", "its last cycle's balance for each Rh atom, to two figures, without traces but with side reactions, which an endless supply of gas can make huge": "Rh(EtCp)(cod)(g) + 19 H2(g) → Rh(s) + 0.21 C2H4(g) + 14 CH4(g)", "route": "One closed route along that cycle's net flows, for one unit of Rh. Others run beside it, so its net reaction needn't be the balance.", "net": {"reaction": "Rh(EtCp)(cod)(g) + 39/2 H2(g) → Rh(s) + 15 CH4(g)", "electronic energy, and free energy at 200, 300 and 400 °C with each gas at 1 bar, in eV": {"rev-vdW-DF2": [-15.0, -10.27, -9.85, -9.37], "r²SCAN+rVV10": [-16.86, -12.12, -11.71, -11.22], "optB88-vdW": [-14.99, -10.25, -9.84, -9.35], "RPBE": [-17.35, -12.62, -12.2, -11.72]}, "agreement": "The functionals agree on the sign at 300 °C, where they differ by up to 2.36 eV, or 22% of its mean size.", "by_other_methods": {"about": "Enthalpy at 298 K, partly from measurement. The gases and the solid's free atoms are in each method, in Gaussians, with rev-vdW-DF2's vibrations. The atoms condense by their elements' measured enthalpies of sublimation (CRC Handbook, 2000), and a compound forms from its elements in rev-vdW-DF2. It has no spin–orbit coupling, whose lowering of a heavy atom would put deposition further downhill. No rate or simulation uses it. Against the tabulated enthalpies of 12 reductions of gaseous halides and oxides by H₂, the mean absolute error was 0.46 eV (20% of the mean size) in ωB97M-V, 0.55 (23%) in ωB97M(2) and 0.35 (15%) in CCSD(T). So ωB97M-V missed our pass mark (0.5 eV and 15%). On the 26 reactions by which the slabs' methods were checked, the mean absolute error was 0.72 eV (21% of the mean size) in ωB97M-V, 0.85 (25%) in ωB97M(2) and 0.32 (9.4%) in CCSD(T). On the 3 that burn ligands, the mean absolute error was 1.68 eV (2.7% of the mean size) in ωB97M-V, 1.68 (2.7%) in ωB97M(2) and 0.32 (2.1%) in CCSD(T) (on the 1 that gave a value). No scored case had Rh or Ir.", "enthalpy_at_25_°C_eV": {"CCSD(T)": -13.24, "ωB97M-V": -14.23, "ωB97M(2)": -13.46}}}, "doses": [{"dose": "Rh(EtCp)(cod)", "sum": "Rh(EtCp)(cod)(g) → Rh(s) + 3 CCHCHCC* + 15/2 H2(g)", "steps": [{"step": "Rh(EtCp)(cod)(g) → Rh(EtCp)(cod)*", "rev-vdW-DF2": [-3.24, 0.0, 3.7, 3.6, 3.6], "r²SCAN+rVV10": [-3.89, 0.0, 3.7, 3.6, 3.6], "optB88-vdW": [-3.16, 0.0, 3.7, 3.6, 3.6], "RPBE": [0.31, 0.31, -4.7, -4.2, -3.9]}, {"step": "Rh(EtCp)(cod)* → Rh(cyclo[CH2CH2CHCHCH2CHCHCH])(EtCp)* + H*", "rev-vdW-DF2": [-1.03, 0.49, 9.1, 9.8, 10.3], "r²SCAN+rVV10": [-1.14, 0.53, 8.7, 9.5, 10.1], "optB88-vdW": [-1.02, 0.55, 8.5, 9.3, 9.9], "RPBE": [-0.86, 0.51, 8.9, 9.7, 10.2], "bonds_at_the_saddle": "C–H 1.53 Å", "log10_prefactor": 14.1}, {"step": "Rh(cyclo[CH2CH2CHCHCH2CHCHCH])(EtCp)* → Rh(EtCp)* + cyclo[CH2CH2CHCHCH2CHCHCH]*", "rev-vdW-DF2": [-0.98, 0.83, 4.5, 6.0, 7.1], "r²SCAN+rVV10": [-1.05, 0.85, 4.3, 5.9, 7.0], "optB88-vdW": [-1.0, 0.76, 5.2, 6.7, 7.7], "RPBE": [-1.53, 0.68, 6.0, 7.3, 8.2], "bonds_at_the_saddle": "Rh–C 3.12 Å", "log10_prefactor": 13.3}, {"step": "cyclo[CH2CH2CHCHCH2CHCHCH]* → cyclo[CCH2CH2CHCHCH2CHCH]* + H*", "rev-vdW-DF2": [-0.28, 0.34, 10.6, 11.0, 11.3], "r²SCAN+rVV10": [-0.32, 0.34, 10.6, 11.0, 11.3], "optB88-vdW": [-0.14, 0.5, 8.9, 9.6, 10.1], "RPBE": [-0.19, 0.47, 9.3, 9.9, 10.3], "bonds_at_the_saddle": "C–H 1.56 Å", "log10_prefactor": 14.0}, {"step": "cyclo[CCH2CH2CHCHCH2CHCH]* → cyclo[CCCH2CH2CHCHCH2CH]* + H*", "rev-vdW-DF2": [-0.18, 0.6, 8.4, 9.3, 9.9], "r²SCAN+rVV10": [-0.33, 0.52, 9.2, 10.0, 10.5], "optB88-vdW": [-0.11, 0.72, 7.1, 8.2, 9.0], "RPBE": [0.06, 0.88, 5.5, 6.9, 7.9], "bonds_at_the_saddle": "C–H 1.49 Å", "log10_prefactor": 14.6}, {"step": "cyclo[CCCH2CH2CHCHCH2CH]* → cyclo[CCCH2CH2CCHCH2CH]* + H*", "rev-vdW-DF2": [0.33, 0.77, 6.7, 7.9, 8.7], "r²SCAN+rVV10": [0.29, 0.78, 6.7, 7.8, 8.7], "optB88-vdW": [0.39, 0.84, 6.0, 7.3, 8.2], "RPBE": [0.49, 0.94, 4.9, 6.4, 7.5], "bonds_at_the_saddle": "C–H 1.72 Å", "log10_prefactor": 14.7}, {"step": "Rh(EtCp)* → Rh(cyclo[C(CHCH3)CHCHCHCH])* + H*", "rev-vdW-DF2": [-0.35, 0.57, 8.2, 9.1, 9.7], "r²SCAN+rVV10": [-0.44, 0.57, 8.2, 9.0, 9.6], "optB88-vdW": [-0.27, 0.65, 7.4, 8.3, 9.1], "RPBE": [-0.13, 0.58, 8.1, 8.9, 9.6], "bonds_at_the_saddle": "C–H 1.43 Å", "log10_prefactor": 14.0}, {"step": "cyclo[CCCH2CH2CCHCH2CH]* → cyclo[CCCH2CH2CCCH2CH]* + H*", "rev-vdW-DF2": [-0.66, 0.28, 11.2, 11.5, 11.7], "r²SCAN+rVV10": [-0.75, 0.28, 11.2, 11.5, 11.7], "optB88-vdW": [-0.57, 0.39, 10.0, 10.5, 10.9], "RPBE": [-0.41, 0.56, 8.2, 9.1, 9.6], "bonds_at_the_saddle": "C–H 1.57 Å", "log10_prefactor": 14.0}, {"step": "Rh(cyclo[C(CHCH3)CHCHCHCH])* → Rh* + cyclo[C(CHCH3)CHCHCHCH]*", "rev-vdW-DF2": [0.1, 0.47, 8.1, 9.0, 9.6], "r²SCAN+rVV10": [0.11, 0.48, 8.1, 8.9, 9.5], "optB88-vdW": [0.07, 0.46, 8.3, 9.1, 9.7], "RPBE": [0.23, 0.53, 7.5, 8.5, 9.1], "bonds_at_the_saddle": "Rh–C 2.89 Å", "log10_prefactor": 13.2}, {"step": "cyclo[CCCH2CH2CCCH2CH]* → cyclo[CCCH2CHCCCHCH2]* + H*", "rev-vdW-DF2": [-0.08, 0.67, 7.1, 8.2, 8.9], "r²SCAN+rVV10": [-0.11, 0.69, 7.0, 8.0, 8.8], "optB88-vdW": [-0.02, 0.76, 6.1, 7.3, 8.2], "RPBE": [0.06, 0.82, 5.5, 6.8, 7.8], "bonds_at_the_saddle": "C–H 1.58 Å", "log10_prefactor": 14.1}, {"step": "cyclo[CCCH2CHCCCHCH2]* → CCHCH2CCCH2CHC*", "rev-vdW-DF2": [-0.37, 0.92, 4.0, 5.6, 6.8], "r²SCAN+rVV10": [-0.47, 0.91, 4.1, 5.7, 6.9], "optB88-vdW": [-0.29, 0.95, 3.6, 5.4, 6.6], "RPBE": [-0.28, 0.92, 3.9, 5.6, 6.8], "bonds_at_the_saddle": "C–C 1.94 Å", "log10_prefactor": 13.7}, {"step": "cyclo[C(CHCH3)CHCHCHCH]* → cyclo[C(CHCH2)CHCHCHCH]* + H*", "rev-vdW-DF2": [-0.35, 0.35, 9.9, 10.3, 10.7], "r²SCAN+rVV10": [-0.42, 0.31, 10.3, 10.7, 11.0], "optB88-vdW": [-0.28, 0.47, 8.6, 9.3, 9.8], "RPBE": [-0.34, 0.44, 9.0, 9.6, 10.0], "bonds_at_the_saddle": "C–H 1.37 Å", "log10_prefactor": 13.4}, {"step": "cyclo[C(CHCH2)CHCHCHCH]* → cyclo[C(CHCH)CHCHCHCH]* + H*", "rev-vdW-DF2": [0.24, 0.75, 6.3, 7.5, 8.3], "r²SCAN+rVV10": [0.16, 0.74, 6.3, 7.5, 8.3], "optB88-vdW": [0.36, 0.85, 5.2, 6.5, 7.5], "RPBE": [0.54, 0.96, 4.0, 5.5, 6.6], "bonds_at_the_saddle": "C–H 1.64 Å", "log10_prefactor": 14.0}, {"step": "CCHCH2CCCH2CHC* → CCHCH2CCCHCHC* + H*", "rev-vdW-DF2": [-0.51, 0.56, 8.4, 9.3, 9.9], "r²SCAN+rVV10": [-0.62, 0.53, 8.8, 9.6, 10.1], "optB88-vdW": [-0.47, 0.63, 7.6, 8.6, 9.3], "RPBE": [-0.52, 0.56, 8.4, 9.3, 9.9], "bonds_at_the_saddle": "C–H 1.52 Å", "log10_prefactor": 14.2}, {"step": "cyclo[C(CHCH)CHCHCHCH]* → cyclo[C(CHCH)CCHCHCH]* + H*", "rev-vdW-DF2": [-0.11, 0.56, 9.0, 9.8, 10.3], "r²SCAN+rVV10": [-0.25, 0.49, 9.7, 10.4, 10.8], "optB88-vdW": [0.03, 0.7, 7.4, 8.5, 9.2], "RPBE": [0.29, 0.95, 4.8, 6.3, 7.4], "bonds_at_the_saddle": "C–H 1.58 Å", "log10_prefactor": 14.7}, {"step": "CCHCH2CCCHCHC* → CCH2CHC* + CCHCHC*", "rev-vdW-DF2": [-0.07, 1.6, -3.7, -0.7, 1.4], "r²SCAN+rVV10": [-0.24, 1.55, -3.2, -0.3, 1.7], "optB88-vdW": [0.0, 1.69, -4.6, -1.5, 0.7], "RPBE": [-0.09, 1.65, -4.2, -1.1, 1.0], "bonds_at_the_saddle": "C–C 1.97 Å", "log10_prefactor": 13.4}, {"step": "cyclo[C(CHCH)CCHCHCH]* → cyclo[C(CHC)CCHCHCH]* + H*", "rev-vdW-DF2": [-0.07, 0.6, 7.8, 8.8, 9.5], "r²SCAN+rVV10": [-0.16, 0.6, 7.9, 8.8, 9.5], "optB88-vdW": [-0.02, 0.67, 7.1, 8.2, 8.9], "RPBE": [-0.14, 0.54, 8.5, 9.3, 9.9], "bonds_at_the_saddle": "C–H 1.60 Å", "log10_prefactor": 14.0}, {"step": "cyclo[C(CHC)CCHCHCH]* → cyclo[C(CHC)CCCHCH]* + H*", "rev-vdW-DF2": [0.11, 0.68, 7.3, 8.3, 9.1], "r²SCAN+rVV10": [0.11, 0.73, 6.8, 7.9, 8.7], "optB88-vdW": [0.16, 0.75, 6.5, 7.7, 8.5], "RPBE": [0.15, 0.73, 6.7, 7.9, 8.7], "bonds_at_the_saddle": "C–H 1.57 Å", "log10_prefactor": 14.3}, {"step": "cyclo[C(CHC)CCCHCH]* → CCHCHC(C)CHC*", "rev-vdW-DF2": [-0.38, 0.5, 8.5, 9.3, 9.9], "r²SCAN+rVV10": [-0.46, 0.55, 8.0, 8.9, 9.5], "optB88-vdW": [-0.39, 0.56, 7.9, 8.8, 9.5], "RPBE": [-0.37, 0.55, 8.0, 8.9, 9.5], "bonds_at_the_saddle": "C–C 1.86 Å", "log10_prefactor": 13.7}, {"step": "CCHCHC(C)CHC* → CCHCHCC* + CHC*", "rev-vdW-DF2": [-0.45, 1.13, 2.1, 4.1, 5.5], "r²SCAN+rVV10": [-0.55, 1.18, 1.5, 3.6, 5.1], "optB88-vdW": [-0.35, 1.21, 1.1, 3.3, 4.8], "RPBE": [-0.42, 1.2, 1.3, 3.4, 4.9], "bonds_at_the_saddle": "C–C 2.04 Å", "log10_prefactor": 14.0}, {"step": "CCH2CHC* → CCHCHC* + H*", "rev-vdW-DF2": [-0.33, 0.63, 8.0, 8.9, 9.6], "r²SCAN+rVV10": [-0.41, 0.62, 8.1, 9.0, 9.6], "optB88-vdW": [-0.25, 0.74, 6.9, 8.0, 8.7], "RPBE": [-0.19, 0.75, 6.7, 7.8, 8.6], "bonds_at_the_saddle": "C–H 1.41 Å", "log10_prefactor": 14.4}, {"step": "CHC* → C2* + H*", "rev-vdW-DF2": [0.39, 1.05, 3.4, 5.1, 6.4], "r²SCAN+rVV10": [0.32, 1.05, 3.4, 5.2, 6.4], "optB88-vdW": [0.44, 1.11, 2.7, 4.6, 5.9], "RPBE": [0.48, 1.13, 2.5, 4.5, 5.8], "bonds_at_the_saddle": "C–H 1.56 Å", "log10_prefactor": 14.4}, {"step": "C2* → 2 C*", "rev-vdW-DF2": [-0.57, 1.45, -1.9, 0.8, 2.6], "r²SCAN+rVV10": [-0.72, 1.53, -2.7, 0.1, 2.0], "optB88-vdW": [-0.42, 1.48, -2.2, 0.5, 2.3], "RPBE": [-0.5, 1.4, -1.4, 1.2, 2.9], "bonds_at_the_saddle": "C–C 1.93 Å", "log10_prefactor": 13.5}, {"step": "CCHCHC* + C* → CCHCHCC*", "times": "2", "rev-vdW-DF2": [0.3, 1.61, -3.7, -0.7, 1.4], "r²SCAN+rVV10": [0.46, 1.79, -5.6, -2.3, 0.0], "optB88-vdW": [0.18, 1.58, -3.4, -0.5, 1.6], "RPBE": [0.21, 1.61, -3.7, -0.7, 1.4], "bonds_at_the_saddle": "C–C 2.03 Å", "log10_prefactor": 13.4}, {"step": "2 H* → H2*, with no saddle by assumption", "times": "15/2", "note": "Many starts of H2* fell apart as they relaxed on the learned potential PET-MAD, so the simulation lets it split and rejoin with no saddle, beside any path that has one. DFT didn't test that.", "reaction_energy_eV": {"rev-vdW-DF2": 0.54, "r²SCAN+rVV10": 0.6, "optB88-vdW": 0.52, "RPBE": 0.48}}, {"step": "H2* → H2(g)", "times": "15/2", "rev-vdW-DF2": [0.59, 0.59, 8.3, 9.3, 10.0], "r²SCAN+rVV10": [0.75, 0.75, 6.5, 7.8, 8.7], "optB88-vdW": [0.52, 0.52, 9.0, 9.8, 10.4], "RPBE": [0.38, 0.38, 10.5, 11.1, 11.5], "log10_prefactor": 14.4}, {"step": "Rh* → Rh(s)", "reaction_energy_eV": {"rev-vdW-DF2": -0.4, "r²SCAN+rVV10": -0.39, "optB88-vdW": -0.38, "RPBE": -0.34}}]}, {"dose": "H2", "sum": "3 CCHCHCC* + 27 H2(g) → 15 CH4(g)", "steps": [{"step": "CCHCHCC* → CCHCHC* + C*", "times": "3", "rev-vdW-DF2": [-0.3, 1.31, -0.2, 2.2, 3.9], "r²SCAN+rVV10": [-0.46, 1.33, -0.4, 2.0, 3.7], "optB88-vdW": [-0.18, 1.4, -1.1, 1.4, 3.2], "RPBE": [-0.21, 1.4, -1.1, 1.4, 3.2], "bonds_at_the_saddle": "C–C 2.03 Å", "log10_prefactor": 13.7}, {"step": "CCHCHC* → CCHCC* + H*", "times": "3", "rev-vdW-DF2": [0.57, 1.16, 3.1, 5.0, 6.3], "r²SCAN+rVV10": [0.58, 1.22, 2.5, 4.5, 5.9], "optB88-vdW": [0.7, 1.3, 1.6, 3.7, 5.2], "RPBE": [0.71, 1.31, 1.5, 3.6, 5.2], "bonds_at_the_saddle": "C–H 1.64 Å", "log10_prefactor": 15.2}, {"step": "CCHCC* → CCHC* + C*", "times": "3", "rev-vdW-DF2": [-0.58, 0.91, 3.8, 5.4, 6.6], "r²SCAN+rVV10": [-0.74, 0.92, 3.6, 5.3, 6.5], "optB88-vdW": [-0.57, 0.94, 3.4, 5.2, 6.4], "RPBE": [-0.64, 0.88, 4.0, 5.7, 6.8], "bonds_at_the_saddle": "C–C 1.96 Å", "log10_prefactor": 13.4}, {"step": "H2(g) → H2*", "times": "27", "rev-vdW-DF2": [-0.59, 0.0, 5.8, 5.7, 5.7], "r²SCAN+rVV10": [-0.75, 0.0, 5.8, 5.7, 5.7], "optB88-vdW": [-0.52, 0.0, 5.8, 5.7, 5.7], "RPBE": [-0.38, 0.0, 5.8, 5.7, 5.7]}, {"step": "H2* → 2 H*, with no saddle by assumption", "times": "27", "note": "Many starts of H2* fell apart as they relaxed on the learned potential PET-MAD, so the simulation lets it split and rejoin with no saddle, beside any path that has one. DFT didn't test that.", "reaction_energy_eV": {"rev-vdW-DF2": -0.54, "r²SCAN+rVV10": -0.6, "optB88-vdW": -0.52, "RPBE": -0.48}}, {"step": "CCHC* + H* → CHCHC*", "times": "3", "rev-vdW-DF2": [-0.36, 0.61, 6.5, 7.7, 8.5], "r²SCAN+rVV10": [-0.32, 0.65, 6.1, 7.3, 8.2], "optB88-vdW": [-0.46, 0.63, 6.3, 7.5, 8.4], "RPBE": [-0.5, 0.63, 6.4, 7.5, 8.4], "bonds_at_the_saddle": "C–H 1.56 Å", "log10_prefactor": 13.0}, {"step": "CHCHC* → CHC* + CH*", "times": "3", "rev-vdW-DF2": [-0.37, 1.21, 0.7, 2.9, 4.4], "r²SCAN+rVV10": [-0.51, 1.26, 0.2, 2.5, 4.1], "optB88-vdW": [-0.24, 1.28, -0.1, 2.3, 3.9], "RPBE": [-0.22, 1.25, 0.3, 2.5, 4.1], "bonds_at_the_saddle": "C–C 1.70 Å", "log10_prefactor": 13.5}, {"step": "CHC* → CH* + C*", "times": "3", "rev-vdW-DF2": [-0.02, 1.45, -1.7, 0.9, 2.8], "r²SCAN+rVV10": [-0.16, 1.52, -2.4, 0.3, 2.3], "optB88-vdW": [0.11, 1.52, -2.4, 0.3, 2.3], "RPBE": [0.09, 1.49, -2.1, 0.6, 2.5], "bonds_at_the_saddle": "C–C 1.91 Å", "log10_prefactor": 13.7}, {"step": "C* + H* → CH*", "times": "9", "rev-vdW-DF2": [0.16, 0.88, 4.0, 5.6, 6.7], "r²SCAN+rVV10": [0.24, 0.96, 3.1, 4.9, 6.1], "optB88-vdW": [0.09, 0.9, 3.7, 5.4, 6.5], "RPBE": [0.11, 0.88, 3.9, 5.5, 6.7], "bonds_at_the_saddle": "C–H 1.37 Å", "log10_prefactor": 13.3}, {"step": "CH* + H* → CH2*", "times": "15", "rev-vdW-DF2": [0.55, 0.77, 4.7, 6.1, 7.2], "r²SCAN+rVV10": [0.7, 0.88, 3.5, 5.2, 6.3], "optB88-vdW": [0.4, 0.73, 5.1, 6.5, 7.5], "RPBE": [0.29, 0.64, 6.1, 7.3, 8.2], "bonds_at_the_saddle": "C–H 1.49 Å", "log10_prefactor": 12.9}, {"step": "CH2* + H* → CH3*", "times": "15", "rev-vdW-DF2": [0.07, 0.48, 7.8, 8.7, 9.4], "r²SCAN+rVV10": [0.1, 0.51, 7.4, 8.4, 9.1], "optB88-vdW": [0.07, 0.49, 7.7, 8.6, 9.3], "RPBE": [0.03, 0.45, 8.0, 8.9, 9.6], "bonds_at_the_saddle": "C–H 1.68 Å", "log10_prefactor": 12.9}, {"step": "CH3* + H* → CH4*", "times": "15", "rev-vdW-DF2": [0.29, 0.75, 5.5, 6.9, 8.0], "r²SCAN+rVV10": [0.37, 0.85, 4.5, 6.1, 7.3], "optB88-vdW": [0.2, 0.73, 5.7, 7.2, 8.2], "RPBE": [0.08, 0.65, 6.6, 7.9, 8.8], "bonds_at_the_saddle": "C–H 1.56 Å", "log10_prefactor": 13.5}, {"step": "CH4* → CH4(g)", "times": "15", "rev-vdW-DF2": [0.24, 0.24, 11.2, 11.5, 11.7], "r²SCAN+rVV10": [0.36, 0.36, 9.9, 10.4, 10.8], "optB88-vdW": [0.25, 0.25, 11.1, 11.4, 11.6], "RPBE": [-0.14, 0.0, 13.0, 13.1, 13.1], "log10_prefactor": 13.6}]}]}, "competing_reactions": {"fastest_steps_of_each_reactant_and_ligand": {"Rh(EtCp)(cod)*": [{"step": "Rh(EtCp)(cod)* → Rh(cyclo[CH2CH2CHCHCH2CHCHCH])(EtCp)* + H*", "values": "as above"}, {"step": "Rh(EtCp)(cod)* → Rh(cyclo[CCH2CH2CHCHCH2CH2CH])(EtCp)* + H*", "rev-vdW-DF2": [-1.4, 0.47, 8.9, 9.6, 10.1], "r²SCAN+rVV10": [-1.54, 0.46, 9.1, 9.8, 10.3], "optB88-vdW": [-1.29, 0.55, 8.1, 8.9, 9.5], "RPBE": [-1.49, 0.61, 7.5, 8.4, 9.1], "bonds_at_the_saddle": "C–H 1.57 Å", "log10_prefactor": 13.8}, {"step": "Rh(EtCp)(cod)* → Rh(cod)* + (EtCp)*", "rev-vdW-DF2": [-1.69, 0.45, 8.8, 9.6, 10.1], "r²SCAN+rVV10": [-1.73, 0.51, 8.2, 9.1, 9.7], "optB88-vdW": [-1.74, 0.47, 8.6, 9.4, 10.0], "RPBE": [-2.4, 0.39, 9.4, 10.1, 10.6], "bonds_at_the_saddle": "Rh–C 2.27 Å", "log10_prefactor": 13.5}, {"step": "Rh(EtCp)(cod)* → Rh(EtCp)(cod)(g)", "rev-vdW-DF2": [3.24, 3.24, -16.5, -10.3, -6.0], "r²SCAN+rVV10": [3.89, 3.89, -23.3, -16.0, -10.8], "optB88-vdW": [3.16, 3.16, -15.6, -9.6, -5.4], "RPBE": [-0.31, 0.0, 13.0, 13.1, 13.1], "log10_prefactor": 18.2}], "H2*": [{"step": "H2* → 2 H*", "rev-vdW-DF2": [-0.54, 0.01, 13.0, 13.1, 13.1], "r²SCAN+rVV10": [-0.6, 0.0, 13.0, 13.1, 13.1], "optB88-vdW": [-0.52, 0.03, 13.0, 13.1, 13.1], "RPBE": [-0.48, 0.02, 13.0, 13.1, 13.1], "bonds_at_the_saddle": "H–H 1.06 Å", "log10_prefactor": 13.2}, {"step": "H2* → H2(g)", "values": "as above"}], "(EtCp)*": [{"step": "(EtCp)* → cyclo[C(CHCH3)CHCHCHCH]* + H*", "rev-vdW-DF2": [-0.36, 0.36, 10.0, 10.5, 10.8], "r²SCAN+rVV10": [-0.47, 0.31, 10.5, 10.9, 11.2], "optB88-vdW": [-0.31, 0.44, 9.1, 9.8, 10.2], "RPBE": [-0.02, 0.5, 8.5, 9.3, 9.8], "bonds_at_the_saddle": "C–H 1.42 Å", "log10_prefactor": 13.6}], "cod*": [{"step": "cod* → cyclo[CH2CH2CHCHCH2CHCHCH]* + H*", "rev-vdW-DF2": [-0.4, 0.34, 10.2, 10.6, 10.9], "r²SCAN+rVV10": [-0.5, 0.29, 10.7, 11.0, 11.2], "optB88-vdW": [-0.35, 0.43, 9.2, 9.8, 10.2], "RPBE": [-0.14, 0.59, 7.5, 8.4, 9.0], "bonds_at_the_saddle": "C–H 1.37 Å", "log10_prefactor": 13.6}, {"step": "cod* → cyclo[CCH2CH2CHCHCH2CH2CH]* + H*", "rev-vdW-DF2": [-0.22, 0.4, 9.7, 10.2, 10.6], "r²SCAN+rVV10": [-0.31, 0.39, 9.8, 10.3, 10.6], "optB88-vdW": [-0.05, 0.56, 8.0, 8.8, 9.4], "RPBE": [0.02, 0.67, 6.9, 7.8, 8.5], "bonds_at_the_saddle": "C–H 1.57 Å", "log10_prefactor": 13.8}, {"step": "cod* → cod(g)", "rev-vdW-DF2": [2.73, 2.73, -10.5, -5.5, -2.0], "r²SCAN+rVV10": [3.17, 3.17, -15.2, -9.4, -5.3], "optB88-vdW": [2.69, 2.69, -10.1, -5.2, -1.7], "RPBE": [0.95, 0.95, 8.3, 10.1, 11.2], "log10_prefactor": 18.5}]}, "the_precursor_alone": {"about": "One dose and purge of the precursor on the clean face at 400 °C, in rev-vdW-DF2's simulation.", "gases_given_off_less_taken_up_per_nm2": {"H2(g)": 9.7, "Rh(EtCp)(cod)(g)": -1.2, "cod(g)": 0.0068}, "left_on_each_nm2": {"CCHCHCC*": 2.5, "CCHCC*": 0.9, "C*": 0.82, "C2*": 0.48, "CCHC*": 0.14}, "one_of_its_routes": "Rh(EtCp)(cod)(g) → Rh(s) + 3 CCHCHCC* + 15/2 H2(g)", "steps": [{"step": "Rh(EtCp)(cod)(g) → Rh(EtCp)(cod)*", "values": "as above"}, {"step": "Rh(EtCp)(cod)* → Rh(cyclo[CH2CH2CHCHCH2CHCHCH])(EtCp)* + H*", "values": "as above"}, {"step": "Rh(cyclo[CH2CH2CHCHCH2CHCHCH])(EtCp)* → Rh(EtCp)* + cyclo[CH2CH2CHCHCH2CHCHCH]*", "values": "as above"}, {"step": "cyclo[CH2CH2CHCHCH2CHCHCH]* → cyclo[CCH2CH2CHCHCH2CHCH]* + H*", "values": "as above"}, {"step": "cyclo[CCH2CH2CHCHCH2CHCH]* → cyclo[CCCH2CH2CHCHCH2CH]* + H*", "values": "as above"}, {"step": "cyclo[CCCH2CH2CHCHCH2CH]* → cyclo[CCCH2CH2CCHCH2CH]* + H*", "values": "as above"}, {"step": "Rh(EtCp)* → Rh(cyclo[C(CHCH3)CHCHCHCH])* + H*", "values": "as above"}, {"step": "cyclo[CCCH2CH2CCHCH2CH]* → cyclo[CCCH2CH2CCCH2CH]* + H*", "values": "as above"}, {"step": "Rh(cyclo[C(CHCH3)CHCHCHCH])* → Rh* + cyclo[C(CHCH3)CHCHCHCH]*", "values": "as above"}, {"step": "cyclo[CCCH2CH2CCCH2CH]* → cyclo[CCCH2CHCCCHCH2]* + H*", "values": "as above"}, {"step": "cyclo[CCCH2CHCCCHCH2]* → CCHCH2CCCH2CHC*", "values": "as above"}, {"step": "cyclo[C(CHCH3)CHCHCHCH]* → cyclo[C(CHCH2)CHCHCHCH]* + H*", "values": "as above"}, {"step": "cyclo[C(CHCH2)CHCHCHCH]* → cyclo[C(CHCH)CHCHCHCH]* + H*", "values": "as above"}, {"step": "CCHCH2CCCH2CHC* → CCHCH2CCCHCHC* + H*", "values": "as above"}, {"step": "cyclo[C(CHCH)CHCHCHCH]* → cyclo[C(CHCH)CCHCHCH]* + H*", "values": "as above"}, {"step": "CCHCH2CCCHCHC* → CCH2CHC* + CCHCHC*", "values": "as above"}, {"step": "cyclo[C(CHCH)CCHCHCH]* → cyclo[C(CHC)CCHCHCH]* + H*", "values": "as above"}, {"step": "cyclo[C(CHC)CCHCHCH]* → cyclo[C(CHC)CCCHCH]* + H*", "values": "as above"}, {"step": "cyclo[C(CHC)CCCHCH]* → CCHCHC(C)CHC*", "values": "as above"}, {"step": "CCHCHC(C)CHC* → CCHCHCC* + CHC*", "values": "as above"}, {"step": "CCH2CHC* → CCHCHC* + H*", "values": "as above"}, {"step": "CHC* → C2* + H*", "values": "as above"}, {"step": "C2* → 2 C*", "values": "as above"}, {"step": "CCHCHC* + C* → CCHCHCC*", "times": "2", "values": "as above"}, {"step": "2 H* → H2*, with no saddle by assumption", "times": "15/2", "values": "as above"}, {"step": "H2* → H2(g)", "times": "15/2", "values": "as above"}, {"step": "Rh* → Rh(s)", "values": "as above"}]}, "by_thermodynamics": {"about": "Each reactant's most favourable overall reaction by itself or with the film, whatever its rate, among the calculated solids and this network's gases, by rev-vdW-DF2's free energy at 300 °C.", "Rh(EtCp)(cod)": {"reaction": "Rh(EtCp)(cod)(g) → Rh(s) + 39/4 C(s) + 21/4 CH4(g)", "electronic energy, and free energy at 200, 300 and 400 °C with each gas at 1 bar, in eV": {"rev-vdW-DF2": [-5.4, -8.44, -9.0, -9.54], "r²SCAN+rVV10": [-5.55, -8.59, -9.15, -9.69], "optB88-vdW": [-5.59, -8.63, -9.19, -9.73], "RPBE": [-4.87, -7.9, -8.46, -9.0]}, "agreement": "The functionals agree on the sign at 300 °C, where they differ by up to 0.73 eV, or 8% of its mean size."}, "H2": "none"}, "decomposition_in_the_gas": {"method": "Single points in Gaussian bases in our DFT code, on PBE0-D3(BJ) structures, for the single steps that a search with the learned potential OrbMol-v2 found likeliest. Saddles have transition-state theory's rates, and bonds that break without one a ceiling, from rejoining at every collision. The rates are for 10 Pa of the vapour in 100 Pa of N2, and are forward ones alone, so less is lost where the products rejoin. Surfaces, chains and routes of several steps aren't counted, and can be far faster. Against 5 measured rates of silanes' and aluminium alkyls' eliminations at high pressure, the rates were off by a mean factor of 18.1 in ωB97M-V, 19.8 in PBE0-D3(BJ) and 86.0 in r²SCAN-D4. As free-energy barriers, in ωB97M-V, 8 differences between them of over 0.2 eV (0.68 on average) were 29% off, and 100% had the right sign. So ωB97M-V missed our pass mark (tenfold, with differences under 50% off and 85% right in sign). No transition metal's rate was checked, nor the slowing at low pressure. These rates aren't in the simulation.", "Rh(EtCp)(cod)": {"fastest_at_400_°C": "Rh(EtCp)(cod) → Rh(EtCp) + cod", "doubts": ["A cyclic diene can pass its hydrogens to the metal and on to another ligand, or lose them as H2, in several steps, which the total lacks.", "Some of these results are doubtful; see the notes after them."], "log10 of a ceiling on the calculated channels' forward rate per second at 200, 300 and 400 °C": {"ωB97M-V": [-15.5, -9.0, -4.5], "PBE0-D3(BJ)": [-16.2, -10.0, -5.5], "r²SCAN-D4": [-12.9, -7.2, -3.3], "ωB97M(2)": [-18.1, -11.7, -7.0]}, "notes_on_the_results": {"doubts": ["The fastest channel, Rh(EtCp)(cod) → Rh(EtCp) + cod, needs a change of spin, so its real rate may be lower by many powers of ten.", "ωB97M-V's energy of Rh(EtCp)(cod) → Rh(EtCp) + cod is 54 kJ/mol below CCSD(T)'s 402 (both electronic), so the main value is unsure."]}}, "H2": {"fastest_at_400_°C": "H2 → 2 H", "log10 of a ceiling on the calculated channels' forward rate per second at 200, 300 and 400 °C": {"ωB97M-V": [-39.8, -31.6, -25.8], "PBE0-D3(BJ)": [-38.0, -30.1, -24.5], "r²SCAN-D4": [-39.4, -31.3, -25.6], "ωB97M(2)": [-39.8, -31.6, -25.8], "CCSD(T)": [-40.2, -31.9, -26.1]}}}}, "simulated_growth": {"about": "Simulated every 25 °C. Growth is the metal's atoms a nm² in the last cycle, and counts from 0.15. It's unlimited, as in chemical vapour deposition, if it's over 30 or if a dose of the precursor by itself still deposits over a quarter as much after 200 to 1,900 s of it, on the shared steps, which lack any traps or routes that this cycle's add. That deposit may then still be changing, by tenfold or more. What one reactant deposits otherwise is named at about that share, and etching is a net loss of the metal. Such rates assume an endless supply of gas. Self-limited growth needn't be saturated, since the cycle may clear the residues that stop a reactant by itself. A window is where growth is self-limited, the metal's share of the deposit is within 9 at.% of the film's, the precursor doesn't go on depositing with its residues, and no foreign solid is named. One is named only if it's favoured at the end of every dose (in unlimited growth, of the precursor's), among the elements and the incomplete set of compounds, nearly all binary, that were calculated. The face also has to hold over one atom a nm² of each of its foreign elements, even if only in whole ligands, so a solid may be favoured within a window too. Of several, the one that gains most for each of its atoms is named, though another may be more stable. Where the cycles swing, and no solid passes that test in all of them, one that passes it in over half of them is named. Wherever growth passed those tests as self-limited, up to five cycles were also run with the precursor's dose 100 times as long, and likewise with that of any co-reactant with Al or Zn. The precursor's part of a deposit is its metal, and that co-reactant's is all the rest. Unless that part was then under 4.5 atoms a nm², or under 7.5 times the usual growth, whole runs followed with the dose 10 and 100 times as long, and one that swings gives its mean. A rise from one length to the next is steep if each usual dose's length adds over 0.15 atoms a nm², and over a quarter of the usual growth. Growth doesn't count as self-limited where that part passes 45 atoms a nm² (80 for the precursor on a metal, with a co-reactant of Si or B, or with one of Al or Zn where the precursor alone deposits under 0.15) with or after a steep rise, even if it then levels off. Where the hundredfold dose gave under 45, but over 13.5 and over 22.5 times the usual growth, a dose 1,000 times as long was run too, which counts only if its own rise is steep. All those runs start from the clean face, which a longer dose can poison sooner, so a rise can be missed. The amounts are given up to 400 °C, and not for the further runs. All four functionals put every checked deposition from a halide, a carbonyl or RuO4 too far uphill, by about half of its enthalpy's mean size, so a lack of growth, or etching, may be false even where they agree.", "doubt": "In the model all sites are alike, and each fragment and top has the best place that was found, so on this face every site can act as the step's edge, and the terraces have no paths of their own. As the precursor lands, a ligand already lets go of much of its hold on the metal, so its binding includes that, and its first barriers aren't those of the whole molecule. Whether a search finds such a form is partly chance, and can make similar precursors' binding differ by over 2 eV. The precursor's carbon has no sink in the model's main runs, so any that stays shuts the face, and limits the growth by assumption. A lack of deposition by the precursor alone, or a window's upper end, is therefore no sign that it's stable. In the other limit, if its carbon can also become graphite with no barrier, which may be too easy, the precursor alone first goes on depositing at 275 °C in rev-vdW-DF2. Only bare C atoms and chains become graphite, so any other fragments can jam the face, and delay that by over 100 K. At 300 °C in rev-vdW-DF2; 325 °C in r²SCAN+rVV10 the cycles don't settle, but swing, and their mean is given. Such swings need the model's uniform layer, and may not be real. Whether rev-vdW-DF2 has a window rests on which adsorbates are assumed to crowd each other.", "rev-vdW-DF2": {"outcomes": {"50 to 150 °C": "no growth of Rh", "175 to 200 °C": "no growth of Rh, with solid C favoured", "225 °C": "no growth of Rh", "250 °C": "no growth of Rh, with solid C favoured", "275 °C": "self-limited growth, with solid C favoured", "300 to 575 °C": "self-limited growth", "600 to 650 °C": "self-limited growth, with solid C favoured"}, "°C": [100, 150, 200, 250, 300, 350, 400], "Rh in a cycle": [0.0089, 0, 0, 0.062, 0.82, 1.2, 1.1], "Rh from the precursor alone, with no sink for its carbon": [0, 0, 0, 0, 0, 0, 0], "Rh from the precursor alone, if its residues can form solids, and its carbon graphite, with no barrier": [0, 0, 0, 0, 1.8, 2.1, 7.0], "still_changing_in_the_last_cycle": "125 °C", "where_the_layer_swings_from_cycle_to_cycle_so_that_the_last_ones'_mean_is_given": "300 °C", "C left in broken ligands by its first dose": [20, 21, 21, 21, 20, 19, 18], "at_250_°C_where_the_cycles_give_no_growth": {"left_on_each_nm2": {"CCHCHCC*": 2.6, "CCHC*": 1.1, "C2*": 0.27, "C*": 0.13}, "most_limiting_step": "CCHCHCC* → CCHCHC* + C*, in the dose and purge of H2. Its barrier on the bare face is 1.31 eV. Made ten times faster both ways, it raises the growth a few cycles later from 0.062 to 0.17, the most of 38 tried that pile up no residue. Over the last 20 of 200 more cycles the mean growth is 0.18 with that haste, and 0.062 without."}}, "r²SCAN+rVV10": {"outcomes": {"50 to 275 °C": "no growth of Rh", "300 to 650 °C": "self-limited growth"}, "°C": [100, 150, 200, 250, 300, 350, 400], "Rh in a cycle": [0, 0, 0, 0.0069, 0.21, 1.3, 1.3], "Rh from the precursor alone, with no sink for its carbon": [0, 0, 0, 0, 0, 0, 0], "Rh from the precursor alone, if its residues can form solids, and its carbon graphite, with no barrier": [0, 0, 0, 0, 1.5, 1.7, 2.8], "where_the_layer_swings_from_cycle_to_cycle_so_that_the_last_ones'_mean_is_given": "325 °C", "C left in broken ligands by its first dose": [20, 21, 21, 21, 21, 20, 20], "at_275_°C_where_the_cycles_give_no_growth": {"left_on_each_nm2": {"CCHC*": 1.9, "CCHCHCC*": 1.5, "CCHCHC*": 0.71, "C2*": 0.23}, "most_limiting_step": "CCHCHCC* → CCHCHC* + C*, in the dose and purge of H2. Its barrier on the bare face is 1.33 eV. Made ten times faster both ways, it raises the growth a few cycles later from 0.047 to 0.12, the most of 34 tried that pile up no residue. Over the last 20 of 200 more cycles the mean growth is 0.12 with that haste, and 0.047 without."}}, "optB88-vdW": {"outcomes": {"50 to 225 °C": "no growth of Rh", "250 °C": "no growth of Rh, with solid C favoured", "275 to 650 °C": "self-limited growth"}, "°C": [100, 150, 200, 250, 300, 350, 400], "Rh in a cycle": [0.0067, 0.0083, 0, 0.05, 1.3, 1.4, 1.3], "Rh from the precursor alone, with no sink for its carbon": [0, 0, 0, 0, 0, 0, 0], "Rh from the precursor alone, if its residues can form solids, and its carbon graphite, with no barrier": [0, 0, 0, 0, 1.7, 2.2, 3.2], "C left in broken ligands by its first dose": [21, 21, 21, 21, 21, 21, 20], "at_250_°C_where_the_cycles_give_no_growth": {"left_on_each_nm2": {"CCHCHCC*": 3.2, "CCHC*": 0.58, "C*": 0.15, "C2*": 0.14}, "most_limiting_step": "CCHCHCC* → CCHCHC* + C*, in the dose and purge of H2. Its barrier on the bare face is 1.40 eV. Made ten times faster both ways, it raises the growth a few cycles later from 0.05 to 0.21, the most of 37 tried that pile up no residue. Over the last 20 of 200 more cycles the mean growth is 0.22 with that haste, and 0.05 without."}}, "RPBE": {"outcomes": {"50 to 650 °C": "no growth of Rh"}, "°C": [100, 150, 200, 250, 300, 350, 400], "Rh in a cycle": [0, 0, 0, 0, 0, 0, 0], "Rh from the precursor alone, with no sink for its carbon": [0, 0, 0, 0, 0, 0, 0], "Rh from the precursor alone, if its residues can form solids, and its carbon graphite, with no barrier": [0, 0, 0, 0, 0, 0, 0], "C left in broken ligands by its first dose": [0, 0, 0, 0, 0, 0, 0], "at_400_°C_where_the_cycles_give_no_growth": {"left_on_each_nm2": {"Rh*": 0.079}, "most_limiting_step": "Rh(EtCp)(cod)* → Rh(cod)* + (EtCp)*, in the dose and purge of Rh(EtCp)(cod). Its barrier on the bare face is 0.39 eV. Made ten times faster both ways, it raises the growth a few cycles later from 1.7e-05 to 0.00011, the most of 43 tried that pile up no residue. Over the last 20 of 200 more cycles the mean growth is 0.00011 with that haste, and 1.7e-05 without."}}, "rev-vdW-DF2, if every adsorbate crowds every other": {"50 to 75 °C": "no growth of Rh, with solid C favoured", "100 to 125 °C": "no growth of Rh", "150 to 275 °C": "no growth of Rh, with solid C favoured", "300 to 650 °C": "self-limited growth, with solid C favoured"}}, "one_simulated_cycle": {"about": "Cycle 5 of rev-vdW-DF2's simulation at 350 °C, on each nm². Only the largest amounts are given.", "doses": [{"dose": "Rh(EtCp)(cod)", "gases_given_off_less_taken_up": {"H2(g)": 9.1, "Rh(EtCp)(cod)(g)": -1.2, "cod(g)": 0.014}, "left_after_its_purge": {"CCHCHCC*": 2.7, "C2*": 0.77, "CCHC*": 0.61, "CCHCC*": 0.41, "C*": 0.064}}, {"dose": "H2", "gases_given_off_less_taken_up": {"H2(g)": -32, "CH4(g)": 17, "C2H4(g)": 0.25}, "left_after_its_purge": {"C*": 1.0}}]}, "simulated_window_up_to_400_°C": {"rev-vdW-DF2": "300 to 400 °C", "r²SCAN+rVV10": "300 to 400 °C", "optB88-vdW": "275 to 400 °C", "RPBE": "none", "agreement": "The functionals disagree on whether there is one.", "rev-vdW-DF2, if every adsorbate crowds every other": "none", "what the precursor's own deposition leaves of each window if its carbon can also become graphite with no barrier": {"rev-vdW-DF2": "none", "r²SCAN+rVV10": "none", "optB88-vdW": "none"}, "caveat": "Within rev-vdW-DF2's window, a long dose of the precursor by itself favours solid C. It might go on decomposing on that solid, which the model can't show, so a real window may end far lower.", "solids_within_a_cycle": "At 350 °C rev-vdW-DF2 favours solid C after Rh(EtCp)(cod), by 0.70 eV an atom. The model keeps such atoms on top, for another dose to remove, so a real film may be less pure, or that solid.", "self-limited growth, without the window's other conditions": {"rev-vdW-DF2": "275 to 400 °C", "r²SCAN+rVV10": "300 to 400 °C", "optB88-vdW": "275 to 400 °C", "RPBE": "none"}}}